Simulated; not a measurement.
{"formula": "CaFe2AsN", "space_group": "Cmcm", "property": "magnetic ground state among collinear orders", "method": {"name": "r²SCAN", "program": "dft", "known_error": "On metals of V to Ni other than oxides and halides in our tests, it told rightly whether a magnet has a net moment or is an antiferromagnet in 82 of 96, made strong magnets' net moments 14% too large on average, and gave moments to 13 of 22 that have no magnetic order. Its competing phases and elements may have used one too. Put on one zero, their energies agreed within 0.13 meV per atom in nine of ten, but about one magnetic run in fifty ended in another state."}, "notes": ["The moments are spins alone, and a site's is that within a sphere whose radius is about 0.4 of its atom's shortest bond.", "Plain r²SCAN's moments in the antiferromagnetic metals that we tested were about right where the measured ones are large, but 1 to 2 μB too high where those are about 2 μB or less. Plain r²SCAN also gives moments, small or large, to many metals that have no magnetic order."], "caution": "Some of these results are doubtful; see the notes after them.", "values": {"magnetic_order": "antiferromagnetic", "kind_of_order_is_decided_in_this_method": true, "net_moment_μB_per_formula_unit": 0.0, "site_moments_μB": {"Fe": [2.48, -2.48]}, "list_of_orders": [{"order": "the ground state's order (spins opposed in none of the Fe–Fe pairs at 2.74 Å, all at 2.90 Å and 1/3 at 3.63 Å)", "energy_meV_per_magnetic_atom": -402}, {"order": "spins opposed in none of the Fe–Fe pairs at 2.74 Å, none at 2.90 Å and 1/3 at 3.63 Å", "energy_meV_per_magnetic_atom": -218}, {"order": "spins opposed in all of the Fe–Fe pairs at 2.74 Å, none at 2.90 Å and 1/3 at 3.63 Å", "energy_meV_per_magnetic_atom": -195}, {"order": "spins opposed in all of the Fe–Fe pairs at 2.74 Å, all at 2.90 Å and 1/3 at 3.63 Å", "energy_meV_per_magnetic_atom": -168}, {"order": "parallel spins", "energy_meV_per_magnetic_atom": 0}]}, "structure": {"cell": {"a": 3.627, "b": 10.995, "c": 7.214}, "sites": [["Ca", "4c", 0, 0.4635, 0.25], ["Fe", "8f", 0, 0.1623, 0.049], ["As", "4c", 0, 0.7349, 0.25], ["N", "4a", 0, 0, 0]], "relaxed_in": "r²SCAN", "starting_structure": "a calculated one from the Alexandria database"}, "ground_state": {"method": "r²SCAN", "program": "dft", "energy_above_hull_meV_per_atom": 0}, "notes_on_the_results": {"notes": ["By their coarse meshes of k-points, the list's energies can be several meV off.", "Spins are parallel out to 2.74 Å, and opposed in all of the Fe–Fe pairs at 2.90 Å and in 1/3 at 3.63 Å. The pairs that N bridges at over 140° are Fe–N–Fe at 3.64 Å (180°), all opposed.", "This is the lowest state found from 26 collinear starts. The list's distances and energies, per Fe, are from rougher runs with fewer k-points, on one structure close to the final one. With the two compared states relaxed and with the full k-points, this state lies 365 meV per Fe below parallel spins. The list leaves out further states, from −142 up.", "The ground state's bands, in r²SCAN, touch or overlap only slightly, and that functional can close a real gap."]}}